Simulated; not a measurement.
{"formula": "TiRh", "space_group": "P4/mmm", "property": "relaxed structure and ground state", "method": {"name": "PBE", "program": "dft", "in_general": "The crystal is relaxed with density functional theory in a plane-wave PAW code, using PBE, a GGA functional, with spin. DFT starts from a learned potential's guess (PET-MAD or PET-OMat) where that lies near the starting structure, and from the starting structure too where the guess goes far. A few collinear magnetic orders are tried wherever a moment survives, and the relaxation keeps the starting symmetry unless such an order lowers it. All this is at 0 K, for perfectly ordered crystals, without zero-point energy, spin–orbit coupling, a Hubbard U or long-range dispersion forces."}, "values": {"volume_Å3_per_atom": 14.98, "density_g_per_cm3": 8.35, "formation_energy_eV_per_atom": -0.739, "band_gap_eV": 0.0, "magnetic_order": "none"}, "structure": {"cell": {"a": 2.966, "c": 3.408}, "sites": [["Ti", "1a", 0, 0, 0], ["Rh", "1d", 0.5, 0.5, 0.5]], "relaxed_in": "PBE", "starting_structure": "a calculated one from the Materials Project", "before_relaxation": {"space_group": "P4/mmm", "cell": {"a": 2.941, "c": 3.411}, "sites": [["Ti", "1a", 0, 0, 0], ["Rh", "1d", 0.5, 0.5, 0.5]]}}, "notes_on_the_results": {"notes": ["Relaxed TiRh: space group P4/mmm, 2 atoms in the primitive cell, 14.98 Å³ per atom, 8.35 g/cm³", "Neighbours: Ti has 8 Rh at 2.70 Å and 6 Ti (4 at 2.97 and 2 at 3.41 Å). Rh has 8 Ti at 2.70 Å and 4 Rh at 2.97 Å.", "Formation energy: −0.739 eV per atom, from hcp Ti (space group P6_3/mmc) and fcc Rh (space group Fm-3m).", "Magnetism: no moments. No lower state came from starting with parallel or opposed spins.", "Band gap (PBE): none, so it is a metal. The density of states at the Fermi level, averaged over about 0.1 eV, is 1.35 per eV per atom."]}, "run_times": {"this_calculation": ["PBE single point, 14 runs: from 3 s (2 atoms, 288 k-points, spin-polarised) to 7 s (4 atoms, 864 k-points, spin-polarised, light settings) on 4 vCPUs, summing to 68 s.", "PBE relaxation, 2 runs (2 atoms): 7 s (2,880 k-points, 5 steps) and 10 s (6,656 k-points, 6 steps) on 4 vCPUs (Intel Xeon).", "PBE single point with band energies (2 atoms, 1,400 k-points, bands at 580 k-points): 5 s on 4 vCPUs (AMD EPYC).", "Together these used 6.0 vCPU-minutes."]}}